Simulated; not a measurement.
{"formula": "TmCuPb", "space_group": "P6_3mc", "property": "Seebeck coefficient against doping and temperature", "of": {"carriers": "electrons"}, "method": {"name": "Boltzmann equation at a constant relaxation time, on r²SCAN's bands with spin–orbit coupling", "program": "VASP 6.6.1 and BoltzTraP2 26.3.1", "known_error": "In our tests on six undoped semimetals at 300 K, it had the wrong sign in four, and missed the measured coefficients by 9 to 177 μV/K. In later tests with our DFT code on ScAs and WSi₂, whose bands overlap by over 1 eV, it had the right signs, and missed their small coefficients by up to 7 μV/K. Our only test on a doped crystal whose bands overlap by over 0.1 eV in r²SCAN was Cu₃SbSe₄, which is really a semiconductor, and there it missed measured coefficients by up to 340 μV/K."}, "notes": ["The bands are VASP's, with its own PAW files, since our DFT code can't give spin–orbit coupling with the PAW files that we made to hold 4f in the core. So their gap without the coupling can differ from the ground state's.", "Each mass is that of one parabolic band with as many electrons and the same conductivity or Seebeck coefficient. Those are of the electrons alone, and count the undoped crystal's own among them.", "The values without an axis are for grains of all orientations side by side.", "While one sign of carrier conducts, the coefficient depends on how the relaxation time changes with energy, and not on its length. The second set of values has scattering in proportion to the density of states, which in doped crystals missed measurements by more, nearly always falling short, and sometimes had the wrong sign. Among undoped semimetals it had the measured sign in CoSi, NbP, NbAs, TaAs and ScAs, but on r²SCAN's bands not in Fe₂VAl.", "Doping only moves the Fermi level in the static crystal's bands, which is crude at 10²¹ per cm³. Phonon drag and polarons are left out, and whether the crystal can be so doped or so heated isn't calculated.", "The remaining notes are on the crystal's structure and ground state.", "A real form can lie above another if it is made at high pressure or temperature. DFT can also misrank two forms, as r²SCAN puts rutile above anatase, and hcp Co above bcc.", "Tm is calculated as trivalent, with its 4f electrons held in the core, so their moment and levels are left out. Its PAW file is pslibrary's, regenerated with an added f projector that was set by agreement with VASP.", "The ground state's values with spin–orbit coupling are our DFT code's without it, plus the changes that VASP finds in r²SCAN, since our DFT code can't add it with our PAW files that hold 4f electrons in the core."], "caution": "Some of these results are doubtful; see the notes after them.", "structure": {"cell": {"a": 4.533, "c": 7.281}, "sites": [["Tm", "2a", 0, 0, 0], ["Cu", "2b", "1/3", "2/3", 0.1648], ["Pb", "2b", "1/3", "2/3", 0.7692]], "relaxed_in": "r²SCAN", "starting_structure": "a calculated one from the Materials Project"}, "values": {"net_doping_per_cm3": [1e+18, 1e+19, 1e+20, 1e+21], "seebeck_coefficient_microvolt_per_K": {"300 K": [-14, -14, -14, -13], "600 K": [-26, -26, -26, -26], "900 K": [-33, -34, -35, -38]}, "seebeck_coefficient_with_scattering_by_density_of_states_microvolt_per_K": {"300 K": [2, 2, 3, 8], "600 K": [6, 6, 7, 13], "900 K": [9, 9, 9, 15]}, "seebeck_coefficient_by_axis_microvolt_per_K": {"a": {"300 K": [-14, -14, -13, -12], "600 K": [-26, -26, -26, -24], "900 K": [-34, -34, -35, -34]}, "c": {"300 K": [-14, -14, -15, -20], "600 K": [-25, -25, -27, -41], "900 K": [-30, -30, -35, -58]}}, "conductivity_over_relaxation_time_1e18_per_ohm_m_s": {"300 K": [85, 85, 88, 110], "600 K": [85, 85, 87, 110], "900 K": [85, 86, 88, 110]}, "conductivity_over_relaxation_time_by_axis_1e18_per_ohm_m_s": {"a": {"300 K": [110, 110, 110, 140], "600 K": [110, 110, 110, 140], "900 K": [110, 110, 110, 140]}, "c": {"300 K": [38, 38, 39, 53], "600 K": [39, 39, 40, 54], "900 K": [41, 41, 42, 56]}}, "undoped_seebeck_coefficient_microvolt_per_K": {"300 K": -14, "600 K": -26, "900 K": -33}, "undoped_seebeck_coefficient_with_scattering_by_density_of_states_microvolt_per_K": {"300 K": 2, "600 K": 6, "900 K": 9}, "undoped_seebeck_coefficient_by_axis_microvolt_per_K": {"a": {"300 K": -14, "600 K": -26, "900 K": -34}, "c": {"300 K": -14, "600 K": -25, "900 K": -30}}, "undoped_conductivity_over_relaxation_time_1e18_per_ohm_m_s": {"300 K": 85, "600 K": 85, "900 K": 85}, "undoped_conductivity_over_relaxation_time_by_axis_1e18_per_ohm_m_s": {"a": {"300 K": 110, "600 K": 110, "900 K": 110}, "c": {"300 K": 38, "600 K": 39, "900 K": 41}}, "undoped_carriers_of_each_sign_per_cm3": {"300 K": 4.8e+20, "600 K": 5.1e+20, "900 K": 5.6e+20}, "fermi_level_above_the_conduction_band_bottom_eV": {"300 K": [0.2, 0.2, 0.22, 0.35], "600 K": [0.19, 0.19, 0.21, 0.34], "900 K": [0.18, 0.18, 0.2, 0.33]}, "conductivity_mass_in_electron_masses": {"300 K": [0.36, 0.36, 0.37, 0.47], "600 K": [0.38, 0.38, 0.39, 0.49], "900 K": [0.42, 0.42, 0.43, 0.52]}, "seebeck_mass_in_electron_masses": {"300 K": [0.94, 0.94, 0.94, 1.0], "600 K": [0.98, 0.99, 0.99, 1.1], "900 K": [1.0, 1.0, 1.0, 1.1]}, "highest_power_factor_over_relaxation_time_1e10_W_per_m_K2_s": {"300 K": 1.9, "600 K": 7.7, "900 K": 16}, "doping_at_that_power_factor_per_cm3": {"300 K": 1e+21, "600 K": 1e+21, "900 K": 1e+21}, "seebeck_coefficient_at_that_power_factor_microvolt_per_K": {"300 K": -13, "600 K": -26, "900 K": -38}, "overlap_of_these_bands_eV": 1.06}, "ground_state": {"method": "r²SCAN", "program": "our DFT code", "energy_above_hull_meV_per_atom": 30, "magnetic_order_without_4f_moments": "none"}, "notes_on_the_results": {"notes": ["The undoped crystal's own electrons and holes change the coefficient by 10 μV/K or more up to 10²¹ per cm³ at 300 K, up to 10²¹ at 600 K and up to 10²¹ at 900 K, and the second set's often at heavier doping and lower temperature too. Those values hang on the overlap, and on giving electrons and holes the same relaxation time. r²SCAN can close a real gap. In our DFT code and without spin–orbit coupling, HSE06 gives these bands no gap.", "The bands have an overlap of 1.06 eV, against an overlap of 1.07 eV without spin–orbit coupling. A narrow gap or an overlap can change much with the method, and these results with it. The 4f electrons of Tm are held in the core. That leaves out their moments, which would scatter the carriers, and their levels, which may lie in the gap and trap them.", "Within 0.3 eV of their bottom, the conduction bands have minima at M (3 valleys). Valleys with a barrier of under 15 meV between them count as one.", "BoltzTraP2 interpolated the bands from 671 k-points that symmetry leaves distinct, and misses further points in and around the overlap by about 2 meV.", "If the real crystal has a gap, even HSE06 may leave it too narrow or closed, since the structure was relaxed without one, which can move the bonds that set it.", "The undoped values hang on the overlap, and the coefficient above all on the assumption that electrons and holes have the same relaxation time. At 300, 600 and 900 K the two sets disagree even in its sign, so the bands alone don't settle it.", "The highest power factor is sought among the dopings of 10¹⁷ to 10²¹ per cm³ that give the coefficient the carriers' own sign, and leave the Fermi level within 0.5 eV of the overlap. At 300, 600 and 900 K it is still rising at one of those limits. At 300, 600 and 900 K its coefficient is under 100 μV/K in size, so the carriers' own conduction of heat would leave a poor thermoelectric.", "The remaining notes are on the crystal's structure and ground state.", "The crystal lies 30 meV per atom above another structure of this formula, one from OQMD in space group F-43m."]}, "run_times": {"this_property": ["VASP, r²SCAN single point, 2 runs (6 atoms): 62 s (48 k-points, light settings) and 2.6 min (486 k-points) on 4 vCPUs (AMD EPYC).", "VASP, r²SCAN single point with band energies (6 atoms, 486 k-points, bands at 95 k-points): 1.7 min on 16 vCPUs (AMD EPYC).", "VASP, r²SCAN+SOC single point with band energies, 4 runs (6 atoms, 486 k-points): from 12 min (bands at 30 k-points) to 31 min (bands at 182 k-points) on 16 vCPUs, summing to 96 min.", "BoltzTraP2, band interpolation and Boltzmann transport (6 atoms, 22 bands, 671 irreducible k-points): 50 s on 4 vCPUs (AMD EPYC).", "BoltzTraP2, band interpolation and search for valleys (6 atoms, 22 bands, 671 irreducible k-points): 32 s on 4 vCPUs (AMD EPYC).", "Together these used 26 vCPU-hours."]}}